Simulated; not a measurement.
{"formula": "LiPaZrSe4", "space_group": "Imma", "property": "electric field gradients and quadrupole couplings", "method": {"name": "r²SCAN+rVV10", "program": "dft", "known_error": "In our tests on 74 crystals, none a known magnet or with a U, 83 quadrupole couplings lay typically 10% from the measured ones, but small ones can be far off, and in four salts with nearly degenerate d orbitals Fe's Mössbauer splittings were mostly 1.6 to 3 times too large."}, "notes": ["The gradients are for atoms at rest. Vzz is the tensor's principal value of largest size. A coupling is the size of eQVzz/h, for the isotope's tabulated quadrupole moment Q (Stone, IAEA, INDC(NDS)-0833, 2021). A site's number counts its element's sites in the structure's order.", "Spin–orbit coupling is left out, which can move the gradients at and beside Pa. In our tests it moved some heavy elements' by next to nothing, and Bi's in Bi₂Se₃ by over half.", "The gradients are those of the magnetic state, whose order, uneven filling of the orbitals or slight distortion can give a site a gradient or an asymmetry that the structure's symmetry forbids. Where it makes a site's atoms differ, the largest is given. An NQR line leaves out the hyperfine field of that order, which would split it.", "The remaining notes are on the crystal's structure and ground state.", "Few compounds of Pa have been made, so a missing competing phase is likelier than usual.", "A partly filled 5f shell has several states in r²SCAN, and a calculation can end in one that is up to 0.1 eV per atom above the lowest, with another gap and another ranking of the magnetic orders.", "r²SCAN puts the filled 5f levels of protactinium too high and the empty ones too low, which can close a gap, and then makes its magnetic order unreliable.", "r²SCAN+rVV10 can give a metal moments that are too large, or that the real one lacks, and can choose the wrong order."], "caution": "Some of these results are doubtful; see the notes after them.", "structure": {"cell": {"a": 7.754, "b": 8.336, "c": 11.252}, "sites": [["Li", "4e", 0, 0.25, 0.6382], ["Pa", "4a", 0, 0, 0], ["Zr", "4c", 0.25, 0.25, 0.25], ["Se", "8h", 0, 0.0184, 0.2528], ["Se", "8i", 0.2512, 0.25, 0.0073]], "relaxed_in": "r²SCAN+rVV10", "starting_structure": "a calculated one from the Alexandria database"}, "values": {"sites": {"Li": {"Vzz_1e21_V_per_m2": -0.04, "asymmetry": 0.81, "Vzz_axis": "along b", "isotope": "7Li", "quadrupole_coupling_size_MHz": 0.039, "highest_NQR_line_MHz": 0.022}, "Pa": {"Vzz_1e21_V_per_m2": null}, "Zr": {"Vzz_1e21_V_per_m2": 3.08, "asymmetry": 0.04, "isotope": "91Zr", "quadrupole_coupling_size_MHz": 13.1, "highest_NQR_line_MHz": 3.93}, "Se1": {"Vzz_1e21_V_per_m2": -4.96, "asymmetry": 0.06}, "Se2": {"Vzz_1e21_V_per_m2": 4.99, "asymmetry": 0.04}}}, "ground_state": {"method": "r²SCAN+rVV10", "program": "dft", "energy_above_hull_meV_per_atom": 71, "magnetic_order": "ferromagnetic"}, "notes_on_the_results": {"notes": ["In 10²¹ V/m², Vzz comes out as −9.69 (asymmetry 0.19) at Pa. That isn't given as a value, since the f shell may be partly filled, and this calculation can't be relied on for which of its orbitals are filled.", "At Zr, Se1 and Se2, a coarser mesh of k-points may change the gradient by up to a quarter, or by 0.04 × 10²¹ V/m² where it is small.", "Where the asymmetry is near 1, Vzz's sign and axis say little.", "The remaining notes are on the crystal's structure and ground state.", "The ground state's moments on protactinium are the spins alone, without the orbital moments that spin–orbit coupling brings. The real moments on protactinium, and their order, may be quite different, or they may vanish.", "Spin–orbit coupling takes the ground state's density of states at the Fermi level from 0.43 to 0.57 per eV per atom."]}, "run_times": {"this_property": ["r²SCAN+rVV10 single point with electric field gradients, 2 runs (14 atoms, spin-polarised): 70 s (288 k-points) and 98 s (8×8×8 k-mesh) on 16 vCPUs."]}}